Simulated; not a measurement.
{"series": "Be in place of Ga at the dislocations of GaP", "what_changes": "the dislocation", "about": "These values are gathered from the members' own records, and the series may have further members that aren't given here. A pair of members is compared in the methods that have both. The methods disagree on it if two put it in opposite orders, each by more than any stated margin, and it's otherwise too close to tell if one is within that margin. Signs are counted likewise. A percentage is null where the mean size is within the margin. Agreement between methods doesn't show that they're right.", "quantities": [{"quantity": "the binding energy at the best place found, with the Fermi level at mid-gap unless a note says otherwise, in eV (positive for attraction)", "methods_and_checks": ["Plane-wave PAW DFT, on periodic arrays of dislocations 1 to 4 nm apart. r²SCAN relaxed the structures, and the other methods are single points. This kind of calculation missed its small check against measurements. In Si, r²SCAN binds neutral O 44% and neutral B 90% more strongly than measured, and neutral Au 53% more weakly, though measurements average over sites. A weaker check of sites, mostly against images of nitride alloys, passed with 9 of 10: in eight cases in GaN, AlN and diamond (four from one experiment) r²SCAN puts the solute on the observed side of the core, as its size alone would, and in GaN it picks the dislocation that gathers more Al, but not the one that gathers more Mg. Binding energies in other hosts, and the charge levels, are unchecked."], "members": [{"member": "90° Shockley partial (Ga core; double period)", "note": "Its charge is +1 at the core and −1 in the perfect crystal. Its record lists doubts.", "HSE06": 0.08, "dielectric-dependent r²SCAN hybrid": 0.0}, {"member": "90° Shockley partial (P core; double period)", "note": "Its charge is −1 at the core and −1 in the perfect crystal. In r²SCAN the clean cell would itself take up charge at that Fermi level, so the neutral line isn't the true reference there. Its record lists other doubts.", "dielectric-dependent r²SCAN hybrid": 0.5}, {"member": "30° Shockley partial (Ga core)", "note": "Its charge is +1 at the core and −1 in the perfect crystal. Its record lists doubts.", "r²SCAN": -0.08, "dielectric-dependent r²SCAN hybrid": 0.03}, {"member": "30° Shockley partial (P core)", "note": "Its charge is −1 at the core and −1 in the perfect crystal. Its record lists doubts.", "HSE06": 0.3, "dielectric-dependent r²SCAN hybrid": 0.3}, {"member": "perfect 60° dislocation (Ga core)", "note": "Its charge is −1 at the core and −1 in the perfect crystal. Its record lists doubts.", "r²SCAN": 0.36, "HSE06": 0.39, "dielectric-dependent r²SCAN hybrid": 0.38}, {"member": "perfect 60° dislocation (P core)", "note": "Its charge is −1 at the core and −1 in the perfect crystal. Its record lists doubts.", "r²SCAN": 0.06, "HSE06": 0.05, "dielectric-dependent r²SCAN hybrid": 0.06}, {"member": "Lomer edge dislocation (Ga core)", "note": "Its charge is −1 at the core and −1 in the perfect crystal. Its record lists other doubts.", "r²SCAN": -0.04, "HSE06": -0.06, "dielectric-dependent r²SCAN hybrid": -0.04}, {"member": "Lomer edge dislocation (P core)", "note": "Its charge is −1 at the core and −1 in the perfect crystal. Its record lists doubts.", "dielectric-dependent r²SCAN hybrid": 0.7}, {"member": "perfect screw dislocation (glide set)", "note": "Its charge is −1 at the core and −1 in the perfect crystal.", "r²SCAN": 0.1, "HSE06": 0.1}]}]}